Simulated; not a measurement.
{"formula": "W7MoSe16", "space_group": "P-6m2", "property": "spin–orbit splittings at the band edges", "method": {"name": "r²SCAN with spin–orbit coupling", "program": "dft", "known_error": "In our tests on 11 semiconductors with no atom heavier than tellurium, r²SCAN's split-off energies were typically 5% under the measured ones (in Carrier and Wei, arXiv:cond-mat/0403409), while its gaps are usually too narrow, and its spin splittings have had only one test against measurement (Sakano et al., arXiv:1205.3005)."}, "notes": ["The bands, and so the gap, were made self-consistent with spin–orbit coupling, with no atom moved.", "Coordinates of k are in the reciprocal axes of the conventional cell."], "caution": "The crystal's structure or ground state is in some doubt; see the notes after the results.", "structure": {"cell": {"a": 6.602, "c": 13.143}, "sites": [["W", "1a", 0, 0, 0], ["W", "3j", 0.5, 0.5, 0], ["W", "3k", 0.8327, 0.1673, 0.5], ["Mo", "1d", "1/3", "2/3", 0.5], ["Se", "2g", 0, 0, 0.3737], ["Se", "2h", "1/3", "2/3", 0.1267], ["Se", "6n", 0.5001, 0.4999, 0.3734], ["Se", "6n", 0.8333, 0.1667, 0.1267]], "relaxed_in": "r²SCAN+rVV10", "starting_structure": "an ordered model of a disordered alloy, made by putting other elements into a structure from the Materials Project or the Crystallography Open Database and relaxing it with the learned potential PET-OMat"}, "values": {"r²SCAN_gap_without_the_coupling_eV": 1.11, "r²SCAN_gap_with_the_coupling_eV": 1.04, "valence_top_at": "Γ", "conduction_bottom_at": "near k = (0.35, 0.29, 0)", "valence_spin_splitting_meV": 0, "valence_spin_splitting_coefficient_α_eV_Å": "under 0.05", "conduction_spin_splitting_meV": 16}, "ground_state": {"method": "r²SCAN+rVV10", "program": "dft", "energy_above_hull_meV_per_atom": 0, "magnetic_order": "none"}, "notes_on_the_results": {"notes": ["Without the coupling, neither edge is a threefold level that lies clear of the other bands, so no split-off energy is given.", "Spins at the valence edge: the band's two branches lie within 1 meV of each other. Near Γ they have no splitting that is linear in k, or one with a coefficient under 0.05 eV Å.", "Spins at the conduction edge: the band's two branches lie 16 meV apart, with their spins along [0 0 1]. The edge is a valley away from the k-points at which time reversal makes them meet, so it has no linear coefficient. Of such points the band comes nearest to the edge at M, 311 meV higher, near which its branches part by 2αk, with α of 0.12 eV Å along [0 0 1] and next to nothing across it.", "The remaining notes are on the crystal's structure and ground state.", "At its size, the gap in r²SCAN+rVV10 is typically 20 to 40% too narrow, by our tests, and can be under half the real one."]}, "run_times": {"this_property": ["r²SCAN single point, 2 runs (24 atoms): 18 s (32 k-points) and 41 s (108 k-points) on 4 vCPUs (AMD EPYC 9R45).", "r²SCAN single point with band energies (24 atoms, 32 k-points, bands at 40 k-points): 27 s on 16 vCPUs (AMD EPYC).", "r²SCAN single point with band energies, 2 runs (24 atoms, 32 k-points): 33 s (bands at 8 k-points) and 34 s (bands at 13 k-points) on 4 vCPUs (AMD EPYC).", "r²SCAN+SOC single point with band energies (24 atoms, 32 k-points, with a search for the band edges over many further k-points): 2.2 min on 16 vCPUs (AMD EPYC).", "Together these used 50 vCPU-minutes."]}}